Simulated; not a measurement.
{"formula": "MgZr2In5", "space_group": "Pbam", "property": "optical response and colour of a metal", "method": {"name": "r²SCAN", "program": "dft", "known_error": "In our tests on 21 metals, its reflectance near 633 nm missed the measured one by 4 percentage points in the median, but by 19 to 28 in copper, TiN and AuAl₂, and in an earlier test by 38 in VN."}, "notes": ["The spectrum is that of independent particles, without local fields or spin–orbit coupling. The free electrons' damping isn't calculated, but taken as 0.1 eV. The transitions between bands are smeared by 0.1 eV, and their lifetimes, which would smooth peaks and dips, are left out.", "A reflectance is a flat surface's at normal incidence, and the colour is that of its mirror reflection in daylight. They and ε are means over polarisations. The film is free-standing and has that mean ε, and the sunlight is AM1.5G. The sphere is far smaller than the wavelength, and a value for a range is a mean over photon energy.", "The lowest plasmon is taken as the first energy at which ε₁ rises through zero with an ε₂ under 2, or under 5 if that zero is sharp. The strongest peak of energy loss can lie far higher. Over 8 eV ε₁ often grazes zero, so the plasmon can be many eV wide, and another zero could have counted. Its energy hasn't been tested against measurement."], "structure": {"cell": {"a": 6.266, "b": 12.534, "c": 4.447}, "sites": [["Mg", "2a", 0, 0, 0], ["Zr", "4h", 0.2345, 0.3699, 0.5], ["In", "2c", 0, 0.5, 0], ["In", "4g", 0.0093, 0.7543, 0], ["In", "4h", 0.235, 0.1186, 0.5]], "relaxed_in": "r²SCAN", "starting_structure": "a calculated one from the Alexandria database"}, "values": {"unscreened_plasma_energy_of_free_electrons_eV": 4.46, "least_unscreened_plasma_energy_over_polarisations_eV": 4.16, "polarisation_of_plasmon_and_onset": "along a", "lowest_plasmon_eV": 13.04, "interband_onset_eV": null, "reflectance_percent": {"450 nm": 55, "550 nm": 57, "633 nm": 53, "650 nm": 52}, "permittivity_at_633_nm": {"ε1": 7.8, "ε2": 24}, "interband_ε2": {"0.5 eV": 70, "0.75 eV": 32, "1 eV": 21, "1.25 eV": 16, "1.5 eV": 16, "2 eV": 24, "3 eV": 15, "5 eV": 12}, "colour_CIELAB": {"L*": 80, "a*": -4, "b*": 1, "C*": 4}, "sunlight_absorbed_by_an_opaque_piece_percent": 42, "daylight_through_a_10_nm_film_percent": 17, "width_of_hyperbolic_range_eV": 0.0, "absorption_of_a_small_sphere_in_water_um2_per_um3": {"400 to 700 nm": 13, "700 to 1350 nm": 6.7}, "mean_interband_ε2_from_800_to_2500_nm": 26}, "ground_state": {"method": "r²SCAN", "program": "dft", "energy_above_hull_meV_per_atom": 10, "magnetic_order": "none"}, "notes_on_the_results": {"notes": ["The free electrons' plasma energy is 4.46 eV (4.7 along a, 4.2 along b and 4.4 along c). The plasmon is given for light polarised along a, where the crystal conducts best. That polarisation's ε₁ first rises through zero at 1.37 eV, but with an ε₂ of 16 that is too damped to count as a plasmon. The lowest zero that is sharp, or has little loss, is the plasmon at 13.04 eV.", "Up to 8 eV, the mean ε₂ of the transitions between bands has a local peak of 26 at 2.2 eV. For light polarised along a, the ε₂ of the transitions between bands is already over 1 at 0.3 eV, the lowest energy that is looked at, so no onset is given. A clear window, in which it stays under 1 just above the plasmon, is looked for only where the plasmon lies under 5 eV.", "Between 0.5 and 5 eV, a small sphere of it in water absorbs with its most prominent peak at 1.36 eV, where its cross-section for each volume is 9.1 μm² per μm³ and ε is −0.15 + 15i for the polarisation that absorbs most. By 5 eV that cross-section has risen further, to 41. The sphere's plasmon needs ε₁ near −3.5 and a small ε₂.", "From 3.20 eV to 3.60 eV, ε₁ is negative for one polarisation and positive for another. But to count as hyperbolic it has to be larger in size than ε₂ in both, and no such range is 0.05 eV wide. Within that stretch it comes nearest at 3.31 eV, where ε is 0.45 + 15i along a, −0.45 + 14i along b and −0.13 + 14i along c."]}, "run_times": {"this_property": ["r²SCAN single point with independent-particle optics (16 atoms, 180 k-points, 90-point k-mesh for the optics, 221 bands, k·p interpolation between the k-points): 69 s on 16 vCPUs (AMD EPYC)."]}}